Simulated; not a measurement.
{"formula": "Mn3Zr3S8", "space_group": "R-3m", "property": "band gap", "method": {"name": "HSE06, without phonons or spin–orbit coupling", "program": "dft", "known_error": "In our tests HSE06 left no gap in two magnets that are measured to have one of about 1 eV or more."}, "notes": ["The calculation keeps the crystal's symmetry, so it could miss a gap that needs orbitals or charges to order, or atoms to pair.", "The remaining notes are on the crystal's structure and ground state.", "Without a U, r²SCAN can turn an insulating sulfide or selenide with moments into a metal, as r²SCAN did GaV₄S₈ in our tests, though most such metals had no gap in HSE06 either.", "r²SCAN can give a metal moments that are too large, or that the real one lacks, and can choose the wrong order."], "structure": {"cell": {"a": 7.415, "c": 18.555}, "sites": [["Mn", "3a", 0, 0, 0], ["Mn", "6c", 0, 0, 0.3765], ["Zr", "9d", 0.5, 0, 0.5], ["S", "6c", 0, 0, 0.247], ["S", "18h", 0.1587, 0.8413, 0.0846]], "relaxed_in": "r²SCAN", "starting_structure": "a calculated one from the Alexandria database"}, "values": {"band_gap_eV": 0.0}, "ground_state": {"method": "r²SCAN", "program": "dft", "energy_above_hull_meV_per_atom": 31, "band_gap_eV": 0.0, "magnetic_order": "ferrimagnetic"}, "notes_on_the_results": {"notes": ["Neither spin has a gap at the Fermi level in HSE06."]}, "run_times": {"this_property": ["HSE06 single point with band energies (14 atoms, 4×4×4 k-mesh, bands at 4 k-points, spin-polarised): 62 s on 16 vCPUs (AMD EPYC).", "HSE06 single point with band energies (14 atoms, 4×4×4 k-mesh, bands at 4 k-points, spin-polarised): 75 s on 32 vCPUs (AMD EPYC).", "PBEsol+U single point, 2 runs (14 atoms, 2×2×2 k-mesh, spin-polarised): 7 s each on 4 vCPUs (AMD EPYC).", "PBEsol+U search for the lowest filling of the orbitals (14 atoms, 2×2×2 k-mesh, spin-polarised, light settings): 6 s on 4 vCPUs (AMD EPYC).", "Together these used 58 vCPU-minutes."]}}